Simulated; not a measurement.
{"formula": "HfTiSbP", "space_group": "P-3m1", "property": "plasma frequency and Fermi velocity", "method": {"name": "r²SCAN", "program": "The DFT code and BoltzTraP2 26.3.1", "known_error": "In our tests on 28 metals, its plasma frequencies missed the measured ones by 13% in the median and were mostly too high, most of all in the magnets Fe and FeSn, at 1.7 and 2.6 times the measured."}, "notes": ["BoltzTraP2 interpolated the bands from 3200 irreducible k-points. The sums over the Fermi surface are at 300 K, without spin–orbit coupling. The plasma frequency is Drude's, unscreened. All electrons are taken to have one mean free path λ, which isn't calculated. Correlations that make electrons heavier are left out."], "caution": "The crystal's structure or ground state is in some doubt; see the notes after the results.", "structure": {"cell": {"a": 3.725, "c": 12.838}, "sites": [["Hf", "2d", "1/3", "2/3", 0.1077], ["Ti", "2d", "1/3", "2/3", 0.4042], ["Sb", "2d", "1/3", "2/3", 0.7381], ["P", "1a", 0, 0, 0], ["P", "1b", 0, 0, 0.5]], "relaxed_in": "r²SCAN", "starting_structure": "a calculated one from the Open Quantum Materials Database"}, "values": {"plasma_frequency_eV": 2.38, "rms_fermi_velocity_1e5_m_per_s": 3.71, "resistivity_times_mean_free_path_1e-16_ohm_m2": 35.6, "lowest_plasma_frequency_eV": 2.03, "highest_plasma_frequency_eV": 2.53, "resistivity_times_mean_free_path_along_best_axis_1e-16_ohm_m2": 30.9, "resistivity_times_mean_free_path_along_worst_axis_1e-16_ohm_m2": 51.2}, "ground_state": {"method": "r²SCAN", "program": "dft", "energy_above_hull_meV_per_atom": 8, "magnetic_order": "none"}, "notes_on_the_results": {"notes": ["The plasma frequency is 2.53 eV in the ab plane and 2.03 along c, with a root mean square of 2.38. On their own k-mesh, these sums have 0.30 states per eV and atom at the Fermi level.", "The resistivity times λ is 30.9 × 10⁻¹⁶ Ω m² in the ab plane and 51.2 along c, with a harmonic mean of 35.6.", "The remaining notes are on the crystal's structure and ground state.", "Another structure of this formula, one from OQMD in space group P6_3mc, lies 6 meV per atom below the crystal."]}, "run_times": {"this_property": ["r²SCAN single point with band energies (8 atoms, 324 k-points, bands at 69 k-points): 17 s on 4 vCPUs (Intel Xeon).", "r²SCAN single point with band energies, 9 runs (8 atoms, 324 k-points): from 8 s (bands at 148 k-points) to 29 s (bands at 1,600 k-points) on 16 vCPUs, summing to 2.6 min.", "BoltzTraP2, band interpolation and Boltzmann transport, 4 runs (8 atoms, 8 bands): from 3 s (69 irreducible k-points) to 8 s (1,086 irreducible k-points) on 4 vCPUs (Intel Xeon), summing to 19 s.", "BoltzTraP2, band interpolation and Boltzmann transport (8 atoms, 8 bands, 3,200 irreducible k-points): 35 s on 32 vCPUs (Intel Xeon).", "Together these used 63 vCPU-minutes."]}}